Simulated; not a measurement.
{"formula": "C14H10Br2Cu2N4", "space_group": "C2/c", "property": "point defect", "of": {"defect": "Br vacancy"}, "method": {"name": "r²SCAN+rVV10 supercell at one k-point, searched from several starting structures in PBEsol, corrected for its size, and set against HSE06's band edges", "program": "VASP 6.6.1, with our DFT code for the band edges and the permittivity, and pydefect 0.10.1 for the correction", "known_error": "Seven anion vacancies' levels were 0.6 eV from measured ones on average; formation energies were 0.5 eV off for Schottky and Frenkel pairs, nearly all in halides, and a like calculation of neutral oxygen vacancies was 0.8 eV off."}, "notes": ["Charges from +3 to −1 were calculated, in a supercell of 128 atoms whose images lie 10.6 Å apart. There, at one mean-value k-point, away from Γ, VASP relaxed ten defect structures with PBEsol, and then, with r²SCAN+rVV10, the best at each charge that the defect held. A relaxation stops, often at its first step in the second functional, once it is predicted to gain under 4 meV more in the first or 8 meV in the second, and that gain is counted. One that runs out of steps may have up to 50 meV left. The size correction (after Kumagai and Oba) uses a static permittivity of 3.6 to 6.6 by axis.", "The remaining notes are on the crystal's structure and ground state.", "r²SCAN binds monovalent Cu in halides too weakly against divalent Cu and the metal, by 0.3 to 0.5 eV for each Cu atom in our tests against measurement. So it makes the real CuCl, CuBr and CuI unstable, and halides with less Cu too stable.", "r²SCAN+rVV10 puts Cu's and Ag's filled d levels too high, so such a compound's gap is typically 0.6 to 1.1 eV too narrow, and can close."], "caution": "Some of these results are doubtful; see the notes after them.", "structure": {"cell": {"a": 10.616, "b": 16.894, "c": 9.164, "beta": 112.8}, "sites": [["Cu", "8f", 0.02, 0.1578, 0.1233], ["C", "8f", 0.0017, 0.0735, 0.8263], ["C", "8f", 0.0206, 0.2098, 0.8331], ["C", "8f", 0.0727, 0.2777, 0.9394], ["C", "8f", 0.1266, 0.3252, 0.1937], ["C", "8f", 0.1272, 0.3452, 0.8986], ["C", "8f", 0.1727, 0.3963, 0.1576], ["C", "8f", 0.1733, 0.4062, 0.0072], ["N", "8f", 0.0194, 0.1408, 0.9076], ["N", "8f", 0.0735, 0.268, 0.0862], ["H", "8f", -0.0045, 0.0185, 0.884], ["H", "8f", 0.1308, 0.3131, 0.3117], ["H", "8f", 0.1349, 0.3496, 0.7846], ["H", "8f", 0.2095, 0.4423, 0.2465], ["H", "8f", 0.2132, 0.4601, 0.9774], ["Br", "8f", 0.1952, 0.1108, 0.3757]], "relaxed_in": "r²SCAN+rVV10", "starting_structure": "a measured one from the Crystallography Open Database"}, "values": {"stable_charges": null, "transition_levels": null, "formation_energy_with_fermi_level_at_valence_band_top_eV": null, "formation_energy_with_fermi_level_in_mid_gap_eV": null}, "ground_state": {"method": "r²SCAN+rVV10", "program": "our DFT code", "energy_above_hull_meV_per_atom": 246, "magnetic_order": "none"}, "notes_on_the_results": {"notes": ["The band edges are HSE06's, by our DFT code, 1.7 eV apart. Aligned by the mean electrostatic potential, HSE06's valence-band top lies 0.71 eV below r²SCAN+rVV10's, and its conduction-band bottom 0.24 eV above r²SCAN+rVV10's, whose gap is 0.77 eV with the supercell's settings. Unless it is said below, a deep level stays put while those edges move, so its depth changes by that edge's shift.", "The defect's levels aren't settled, since at a charge of +3 and −1 the whole cell rearranged. Started from the same rearrangement, the perfect supercell gains nothing that matters in PBEsol, so the rearrangement is the defect's own, and reaches too far for this cell.", "The study goes on without counting those runs of the defect, so none of the numbers below is settled. That leaves no calculated state at a charge of +3 and −1, though one there may be stable. It may lie far lower, so any formation energy below may be far too high, and any charge beyond those that were calculated is a guess. As the Fermi level rises through the gap, the defect's charge goes from +1 to 0. (+1/0) isn't settled: at a charge of 0, no state was found that holds its electron, but with a calculated band mass of 4.1 free-electron masses that would be bound too tightly for a hydrogen-like model. It isn't known whether the defect can turn negative.", "At a charge of +1, its 2 nearest Cu (at first 2.42 to 2.47 Å away) move about 0.6 Å outwards, and its 2 nearest H (at first 2.81 to 2.87 Å away) move about 0.05 Å inwards.", "Formation energy, not settled: 0.82 eV with the Fermi level in mid-gap (−0.03 eV at the valence-band top and 1.43 eV or less at the conduction-band bottom), with a chemical potential, counted from the element at 0 K, of −1.70 eV for Br, in equilibrium with elemental C, solid NH₄Br from the Materials Project, solid C₃H₆N₆ and solid NH₃ from the Materials Project. By these energies the crystal can't form from Br₂, H₂ and N₂ at 1000 K and 1 bar (−1.08 eV for Br, −0.71 eV for H and −1.03 eV for N), so, of the growths that its competing phases allow, the one that needs the least of those gases is taken, whether or not it is the best. Under the conditions that favour it least, it costs 0.40 eV more. Where the energy is below zero, the defect would form until it had moved the Fermi level. These energies put the crystal 246 meV per atom above its competing phases of other formulas, so it is taken as level with them, which narrows the chemical potentials' range or fixes them.", "At a charge of +3 and −1 at least one starting structure didn't settle, or rearranged the whole cell, and is left out.", "These further numbers aren't settled. With a calculated band mass of 4.1 free-electron masses, a hydrogen-like model would bind the electron at a charge of 0 by roughly 2.5 eV, though it doesn't hold for so tight an orbit."]}, "run_times": {"this_property": ["Our DFT code, r²SCAN single point, 2 runs (64 atoms): 14 s (18 k-points) and 19 s (60 k-points) on 16 vCPUs (AMD EPYC).", "Our DFT code, r²SCAN single point with band energies, 3 runs (64 atoms): from 16 s (36 k-points, bands at 6 k-points) to 35 s (36 k-points, bands at 72 k-points) on 16 vCPUs, summing to 73 s.", "Our DFT code, HSE06 single point with band energies (64 atoms, 18 k-points, bands at 1 k-point): 6.3 min on 32 vCPUs (Intel Xeon).", "Our DFT code, r²SCAN DFPT Γ-point phonons, permittivity and Born charges with their ground state (64 atoms, 60 k-points, further k-points of its own for the field's response): 34 min on 16 vCPUs (Intel Xeon).", "pydefect, finite-size charge corrections, 13 runs: 2 to 3 s each on 4 vCPUs, summing to 35 s.", "Its runs, timed or not, include those on the perfect crystal, and any on an element, but not those behind its hull of competing phases."]}}